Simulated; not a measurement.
{"formula": "La2PtCu", "space_group": "Pmc2_1", "property": "surface energy and work function", "of": {"face": "(0 0 1)", "terminations": ["La, with Pt at 1.11 Å beneath it as cut", "La, with Cu at 1.12 Å beneath it as cut"]}, "method": {"name": "r²SCAN on a slab", "program": "dft", "known_error": "In our r²SCAN tests, work functions were 0.2 eV too low on average and up to 0.7 (37 faces of 16 crystals), and five elements' mean surface energies within 21% of measurement; compounds' are untested."}, "notes": ["The surface stress is rough: in our test on one face of a metal, it went from 0.8 to 1.9 N/m with the mesh and the thickness.", "The slab's two sides differ, so its energy and stress are their means, and any pair of numbers is in the order of the terminations.", "The slab is bare and stoichiometric. A learned potential (PET-OMat) chose its cut and starting positions, from which r²SCAN relaxed it, with its middle held. A reconstruction may have been missed, and no other thickness was tried.", "The values leave out spin–orbit coupling."], "structure": {"cell": {"a": 4.594, "b": 5.777, "c": 7.576}, "sites": [["La", "2a", 0, 0.1222, 0], ["La", "2b", 0.5, 0.3875, 0.3701], ["Pt", "2a", 0, 0.3783, 0.6459], ["Cu", "2b", 0.5, 0.1188, 0.7216]], "relaxed_in": "r²SCAN", "starting_structure": "a calculated one from the Open Quantum Materials Database", "slab": {"atoms": 16, "thickness_A": 15.2, "surface_cell": {"a": 4.59, "b": 5.78, "gamma": 90.0}}}, "values": {"mean_surface_energy_J_per_m2": 1.07, "work_function_eV": [2.28, 2.31], "mean_tensile_surface_stress_averaged_over_directions_N_per_m": 1.5, "outer_atoms_move_out_from_slab_middle_A": [{"La": -0.13}, {"La": -0.18}]}, "ground_state": {"method": "r²SCAN", "program": "dft", "energy_above_hull_meV_per_atom": 13, "magnetic_order": "none"}, "notes_on_the_results": {"notes": ["The cut breaks 18.8 La–La (3.78 to 4.00 Å), 11.3 La–Cu (3.08 to 3.12 Å) and 11.3 La–Pt (3.06 to 3.11 Å) bonds per nm², for the two new faces together.", "Another cut of this face gives 1.08 J/m², as the mean of its two sides."]}, "run_times": {"this_property": ["The learned potential PET-OMat, first guess at the structure, which DFT may not use (8 atoms): 8 s on 4 vCPUs (AMD EPYC).", "The learned potential PET-OMat, screening and relaxations of candidate slabs, 4 runs (at most 112 atoms): from 44 s (1 face) to 2.3 min (13 faces) on 16 vCPUs, summing to 4.6 min.", "r²SCAN relaxation in a fixed cell, 6 runs (cell with vacuum): from 34 s (24 atoms, 40 k-points, 5 steps) to 2.6 min (48 atoms, 24 k-points, 6 steps) on 16 vCPUs, summing to 8.4 min.", "r²SCAN single point, 11 runs: from 19 s (8 atoms, 1,152 k-points) to 4.9 min (48 atoms, 48 k-points, cell with vacuum) on 16 vCPUs, summing to 16 min.", "Together these used 7.8 vCPU-hours.", "These runs were for 6 cuts of its faces together."]}}